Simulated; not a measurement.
{"formula": "Fe3Pd6Cu2", "space_group": "C2/m", "property": "magnetic ground state among collinear orders", "method": {"name": "r²SCAN", "program": "dft", "known_error": "On metals of V to Ni other than oxides and halides in our tests, it told rightly whether a magnet has a net moment or is an antiferromagnet in 82 of 96, made strong magnets' net moments 14% too large on average, and gave moments to 13 of 22 that have no magnetic order. Its competing phases and elements may have used any of our builds. Put on one zero, their energies agreed within 0.13 meV per atom in nine of ten, but about one magnetic run in fifty ended in another state."}, "notes": ["The moments are spins alone, and a site's is that within a sphere whose radius is about 0.4 of its atom's shortest bond.", "A label such as Fe1 counts that element's sites, in the structure's order.", "Moments that are too large can reverse the polarisation's sign, as they do in iron.", "r²SCAN puts the magnetic metals Cr, Fe and Co too low in energy beside many of their compounds, so one that has been made can seem unstable, most of all where that element is among its competing phases.", "In our tests r²SCAN made most magnetic metals' net moments too large, a few by over half. A weak moment can be several times too large, and even a large one may not be real."], "caution": "Some of these results are doubtful; see the notes after them.", "values": {"magnetic_order": "ferromagnetic", "kind_of_order_is_decided_in_this_method": true, "net_moment_μB_per_formula_unit": 11.4, "magnetisation_T": 0.88, "site_moments_μB": {"Fe1": 3.31, "Fe2": 3.37, "Pd1": 0.24, "Pd2": 0.27, "Pd3": 0.31, "Cu": 0.06}, "spin_polarisation_at_fermi_level_percent": -52, "list_of_orders": [{"order": "parallel spins", "energy_meV_per_magnetic_atom": 0}, {"order": "spins opposed in none of the Fe1–Fe2 pairs at 2.65 Å, none of the Fe2–Fe2 pairs at 2.73 Å and all at 4.57 Å", "energy_meV_per_magnetic_atom": 26}, {"order": "spins opposed in none of the Fe1–Fe2 pairs at 2.65 Å, half of the Fe2–Fe2 pairs at 2.73 Å and half at 4.57 Å", "energy_meV_per_magnetic_atom": 52}, {"order": "spins opposed in all of the Fe1–Fe2 pairs at 2.65 Å, none of the Fe2–Fe2 pairs at 2.73 Å and none at 4.57 Å", "energy_meV_per_magnetic_atom": 174}]}, "structure": {"cell": {"a": 13.553, "b": 3.873, "c": 5.971, "beta": 105.67}, "sites": [["Fe", "2a", 0, 0, 0], ["Fe", "4i", 0.0931, 0, 0.4521], ["Pd", "4i", 0.1764, 0, 0.9092], ["Pd", "4i", 0.2778, 0, 0.3717], ["Pd", "4i", 0.4657, 0, 0.2656], ["Cu", "4i", 0.3594, 0, 0.8226]], "relaxed_in": "r²SCAN", "starting_structure": "a calculated one from the Alexandria database"}, "ground_state": {"method": "r²SCAN", "program": "dft", "energy_above_hull_meV_per_atom": 54}, "notes_on_the_results": {"notes": ["By their coarse meshes of k-points, the list's energies can be several meV off.", "The polarisation is averaged over about 0.1 eV, and is negative since it favours the minority spin.", "This is the lowest state found from 17 collinear starts. The list's distances and energies, per Fe, are from rougher runs with fewer k-points, on the structure relaxed from parallel spins. With the two compared states relaxed and with the full k-points, the best other state lies 25 meV per Fe higher. The list leaves out further states, from +68 up."]}}